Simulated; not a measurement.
{"material": "amorphous SiO₂/largely crystalline HfO₂ with an oxide layer of 75% Be and 25% In", "family": "dipole layers between amorphous silica and largely crystalline hafnia", "design": {"dopant": "In", "codopant": "Be", "share": 75}, "added_cations_1e14_per_cm2": {"Be": 5.44, "In": 1.81}, "method": "Learned potentials made this structure. NEP89 quenched the two films, and PET-MAD relaxed them, and then, with every mass set to 25 u, melted the middle of the stack at 5000 K, held it at 3200 K for 4.5 ps, cooled it to 1400 K in 9 ps and then to 100 K, and relaxed it. r²SCAN at 500 eV (PAW, Γ point, dipole correction) then relaxed it for up to 12 steps, towards 0.12 eV/Å. Atoms tagged 0 stayed where the potentials put them, and those tagged 2 moved as one body. The undoped stacks' and crystalline oxides' values were calculated beforehand in the DFT code, with the same PAW files. A threshold shift is the vacuum step of a blank, which is the same stack with a layer of HfO₂, less this stack's.", "check_against_measurements": "This method missed its check: for six elements, differences between mean shifts were 0.32 V off, where 0.25 was allowed and predicting no change gives 0.44. That supports a large change's direction, and not its size. The other quantities are unchecked. No measured shift was compared for Be. No measured shift was compared for In.", "limits": "There is no silicon channel, gate metal or fixed charge, and the layer was put at the interface by hand. The potentials have no explicit long-range electrostatics. PET-MAD's energies favour large dipoles more than r²SCAN's do, so it probably exaggerates differences between layers. The slab's free faces can set its gap. The melt's height is fixed by an assumed volume for each oxide, which the added thickness mostly repeats.", "note": "This is one small glass. Its step scatters from glass to glass by 0.6 to 1.2 V, depending on the layer, so only the mean of many is a prediction. A state's shares are as the DFT code divides it among the atoms, and another division would give other shares.", "zero_of_the_shifts": "The blank only adds HfO₂ to HfO₂, which should shift nothing, yet its vacuum step lies 0.26 ± 0.05 V from that of the stack with no layer, for an unknown cause. So the zero of these shifts is unsure by about that much, and those from the blank were mostly more negative than the measured ones.", "threshold_shift_of_all_cells_V": {"mean": 0.143, "standard_error": 0.076, "cells": 128, "mean_from_the_stack_with_no_layer": 0.407}, "r2SCAN": {"vacuum_step_hafnia_less_silica_eV": -1.434, "slab_gap_eV": 4.104, "highest_filled_state_shares": {"Si": 0.0, "O": 0.95, "Hf": 0.03, "Be": 0.0, "In": 0.01}, "lowest_empty_state_shares": {"Si": 0.01, "O": 0.56, "Hf": 0.15, "Be": 0.02, "In": 0.26}, "threshold_shift_V": 0.038, "largest_force_left_eV_per_angstrom": 0.104, "dopants": {"Be": {"effective_coordination_number": 3.14, "oxygen_bond_angstrom": 1.582, "share_of_its_oxygens_on_Si": 0.42, "share_of_its_oxygens_on_Hf": 0.74}, "In": {"effective_coordination_number": 4.83, "oxygen_bond_angstrom": 2.092, "share_of_its_oxygens_on_Si": 0.25, "share_of_its_oxygens_on_Hf": 1.0}}, "Si_O_Si_bridges": 41, "oxygens_on_one_Si": 14, "O_O_bonds": 0}, "structure_from_the_learned_potentials": {"cell_angstrom": [10.5, 10.5, 28.0], "elements": "Si O O Si O O O O O O O O O O Si O O O O Si O Si O Si O O O Si O O Si O Si Si O O O O O Si O O Si Si Si Si Si O O O O O O Si Si O O O Si Si Si Si O O O O O O Si Si O O O O Hf O O Hf Hf O O Hf O O O O O Hf Hf O O Hf Hf O O Hf O O O O O Hf O O O Hf Hf Hf O O Hf O O O Hf O O O O O O O O Hf O Hf Hf Hf Hf O O O O O O O O Hf Hf Hf Hf O O O O O Be O Be In O O Be O In Be Be Be O O O", "tags": "10011111001101001000000010101101100110010001010000011001001111001111100122122122222111111222112121112121222112121222112211221121211122121222111111111111111111111", "positions_angstrom": [[5.485, 4.881, 9.823], [6.033, 1.217, 6.336], [3.886, 8.082, 8.652], [0.936, 3.186, 12.66], [8.237, 8.919, 14.066], [2.304, 9.01, 12.228], [10.018, 0.515, 9.883], [6.739, 3.961, 10.209], [4.447, 2.524, 8.062], [1.002, 2.716, 5.299], [10.411, 4.396, 12.412], [8.6, 2.259, 11.366], [8.086, 0.843, 8.022], [1.677, 7.862, 9.878], [3.244, 1.565, 8.592], [6.092, 9.52, 7.868], [0.817, 6.719, 11.917], [9.304, 9.105, 8.07], [6.905, 5.936, 6.064], [1.547, 9.244, 5.903], [5.449, 5.414, 8.315], [9.769, 4.477, 8.532], [0.288, 3.91, 7.431], [2.596, 6.413, 6.026], [8.054, 1.012, 14.591], [10.462, 9.365, 5.624], [6.612, 1.445, 10.08], [6.982, 0.121, 7.038], [6.208, 7.213, 12.869], [3.502, 6.882, 11.755], [2.14, 1.703, 5.914], [2.476, 3.672, 12.276], [4.954, 6.391, 12.173], [4.805, 9.402, 8.839], [7.857, 9.764, 5.97], [8.828, 3.196, 9.001], [3.519, 3.771, 14.779], [8.753, 5.523, 7.841], [1.642, 5.239, 5.428], [8.704, 5.07, 15.439], [5.622, 3.816, 6.163], [9.032, 7.354, 6.007], [8.516, 5.862, 6.277], [8.118, 10.403, 13.388], [4.952, 2.414, 6.512], [9.836, 1.194, 11.35], [9.152, 8.893, 6.435], [4.192, 6.049, 6.006], [2.104, 0.169, 5.362], [2.278, 7.878, 5.321], [9.487, 4.816, 5.416], [2.877, 2.022, 10.062], [0.679, 1.973, 11.649], [5.515, 5.344, 6.679], [2.284, 7.912, 8.403], [5.294, 9.62, 10.387], [2.138, 6.531, 7.581], [2.01, 1.713, 7.55], [8.86, 10.288, 9.036], [2.062, 7.655, 11.449], [10.158, 5.675, 11.425], [7.705, 2.703, 10.08], [3.814, 0.082, 8.43], [1.738, 9.137, 7.506], [10.407, 5.16, 9.872], [7.872, 9.665, 10.166], [5.911, 6.188, 10.812], [9.895, 6.23, 15.46], [6.609, 10.475, 10.8], [0.465, 4.179, 5.841], [3.65, 2.209, 5.564], [7.3, 5.666, 14.834], [7.251, 10.117, 22.635], [2.003, 3.106, 22.652], [7.35, 8.364, 18.39], [2.004, 10.111, 22.64], [4.447, 6.603, 22.701], [9.767, 1.888, 15.721], [5.876, 3.106, 21.161], [9.691, 3.11, 22.698], [7.251, 3.113, 22.628], [0.631, 10.111, 21.168], [9.692, 6.613, 22.692], [6.508, 3.04, 19.019], [3.277, 0.22, 15.873], [8.59, 9.976, 18.47], [1.194, 1.959, 16.6], [5.507, 4.545, 15.097], [4.449, 6.587, 17.446], [2.003, 6.613, 22.651], [4.447, 3.101, 22.696], [0.633, 3.112, 21.177], [7.071, 4.932, 18.545], [6.82, 0.023, 12.407], [10.016, 4.861, 20.883], [3.022, 9.542, 14.034], [2.039, 8.359, 20.688], [5.806, 8.382, 16.994], [3.648, 1.082, 18.292], [5.838, 6.606, 18.997], [7.288, 8.36, 20.683], [6.424, 7.846, 15.026], [10.014, 8.362, 20.877], [0.781, 10.268, 18.847], [2.042, 4.863, 20.695], [8.546, 8.361, 22.265], [3.295, 1.354, 22.274], [7.356, 1.213, 18.475], [8.324, 6.646, 18.911], [7.289, 4.869, 20.679], [2.626, 1.984, 15.083], [4.446, 10.103, 22.699], [2.883, 0.921, 13.492], [9.692, 10.111, 22.691], [8.542, 1.361, 22.262], [7.286, 1.362, 20.677], [4.103, 4.383, 10.374], [1.188, 3.361, 19.054], [10.015, 1.364, 20.878], [4.76, 1.354, 20.877], [5.681, 4.842, 17.095], [0.036, 8.297, 17.353], [4.765, 4.857, 20.886], [3.295, 8.353, 22.274], [3.024, 5.482, 18.092], [4.636, 10.165, 17.255], [8.543, 4.861, 22.266], [1.8, 1.542, 18.518], [5.877, 10.107, 21.166], [3.485, 8.442, 17.714], [8.815, 2.037, 17.408], [4.785, 5.03, 13.056], [2.039, 1.366, 20.689], [4.763, 8.355, 20.883], [6.016, 10.072, 19.002], [7.253, 6.612, 22.644], [6.308, 0.791, 16.728], [0.634, 6.612, 21.174], [5.882, 6.607, 21.171], [3.298, 4.854, 22.279], [9.963, 8.495, 15.344], [0.851, 2.586, 14.176], [4.972, 9.119, 14.52], [1.326, 8.706, 14.762], [9.087, 3.623, 14.926], [6.076, 2.738, 14.96], [7.26, 6.633, 11.754], [8.682, 6.271, 11.632], [3.159, 3.287, 10.794], [9.893, 6.314, 17.658], [9.497, 0.14, 12.548], [9.955, 10.355, 16.145], [1.936, 4.908, 19.068], [0.881, 6.338, 19.058], [1.72, 8.27, 18.579], [3.487, 4.214, 13.295], [6.751, 1.496, 15.394], [10.002, 9.87, 17.74], [8.509, 4.815, 17.089], [8.097, 7.954, 16.44], [4.81, 6.555, 15.426]]}, "structure_after_r2SCAN": {"cell_angstrom": [10.5, 10.5, 28.0], "elements": "Si O O Si O O O O O O O O O O Si O O O O Si O Si O Si O O O Si O O Si O Si Si O O O O O Si O O Si Si Si Si Si O O O O O O Si Si O O O Si Si Si Si O O O O O O Si Si O O O O Hf O O Hf Hf O O Hf O O O O O Hf Hf O O Hf Hf O O Hf O O O O O Hf O O O Hf Hf Hf O O Hf O O O Hf O O O O O O O O Hf O Hf Hf Hf Hf O O O O O O O O Hf Hf Hf Hf O O O O O Be O Be In O O Be O In Be Be Be O O O", "tags": "10011111001101001000000010101101100110010001010000011001001111001111100122122122222111111222112121112121222112121222112211221121211122121222111111111111111111111", "positions_angstrom": [[5.447, 4.904, 9.83], [6.033, 1.217, 6.336], [3.886, 8.082, 8.652], [0.825, 3.299, 12.605], [8.068, 9.099, 14.067], [2.17, 9.096, 12.22], [9.998, 0.505, 9.917], [6.716, 4.008, 10.228], [4.447, 2.524, 8.062], [1.002, 2.716, 5.299], [10.281, 4.492, 12.372], [8.526, 2.277, 11.345], [8.086, 0.843, 8.022], [1.621, 7.923, 9.849], [3.244, 1.565, 8.592], [6.092, 9.52, 7.868], [0.717, 6.808, 11.888], [9.304, 9.105, 8.07], [6.905, 5.936, 6.064], [1.547, 9.244, 5.903], [5.449, 5.414, 8.315], [9.769, 4.477, 8.532], [0.288, 3.91, 7.431], [2.596, 6.413, 6.026], [7.864, 1.21, 14.557], [10.462, 9.365, 5.624], [6.565, 1.486, 10.007], [6.982, 0.121, 7.038], [6.098, 7.352, 12.812], [3.411, 6.992, 11.686], [2.14, 1.703, 5.914], [2.367, 3.784, 12.228], [4.858, 6.51, 12.125], [4.805, 9.402, 8.839], [7.857, 9.764, 5.97], [8.808, 3.211, 8.993], [3.358, 3.922, 14.741], [8.753, 5.523, 7.841], [1.642, 5.239, 5.428], [8.508, 5.296, 15.445], [5.622, 3.816, 6.163], [9.032, 7.354, 6.007], [8.516, 5.862, 6.277], [7.993, 10.58, 13.384], [4.952, 2.414, 6.512], [9.785, 1.241, 11.35], [9.152, 8.893, 6.435], [4.192, 6.049, 6.006], [2.104, 0.169, 5.362], [2.278, 7.878, 5.321], [9.487, 4.816, 5.416], [2.869, 2.037, 10.057], [0.603, 2.08, 11.595], [5.515, 5.344, 6.679], [2.284, 7.912, 8.403], [5.278, 9.635, 10.383], [2.138, 6.531, 7.581], [2.01, 1.713, 7.55], [8.853, 10.29, 9.04], [1.96, 7.744, 11.425], [10.064, 5.768, 11.38], [7.66, 2.74, 10.053], [3.814, 0.082, 8.43], [1.738, 9.137, 7.506], [10.382, 5.205, 9.856], [7.843, 9.708, 10.176], [5.836, 6.238, 10.794], [9.687, 6.464, 15.475], [6.57, 10.537, 10.762], [0.465, 4.179, 5.841], [3.65, 2.209, 5.564], [7.102, 5.873, 14.826], [6.989, 10.388, 22.618], [1.741, 3.377, 22.635], [7.092, 8.614, 18.369], [1.741, 10.381, 22.623], [4.184, 6.874, 22.684], [9.571, 2.108, 15.708], [5.613, 3.377, 21.144], [9.428, 3.381, 22.681], [6.988, 3.384, 22.612], [0.368, 10.382, 21.152], [9.43, 6.884, 22.675], [6.259, 3.298, 18.996], [3.103, 0.398, 15.832], [8.331, 10.225, 18.444], [0.987, 2.154, 16.575], [5.311, 4.754, 15.086], [4.193, 6.826, 17.405], [1.741, 6.884, 22.634], [4.184, 3.372, 22.679], [0.37, 3.383, 21.16], [6.806, 5.189, 18.528], [6.735, 0.167, 12.364], [9.754, 5.132, 20.866], [2.854, 9.727, 13.996], [1.777, 8.629, 20.672], [5.558, 8.621, 16.955], [3.379, 1.331, 18.256], [5.566, 6.864, 18.976], [7.025, 8.631, 20.667], [6.227, 8.048, 15.0], [9.752, 8.633, 20.86], [0.514, 10.535, 18.83], [1.78, 5.134, 20.679], [8.283, 8.632, 22.249], [3.033, 1.624, 22.257], [7.112, 1.471, 18.444], [8.059, 6.908, 18.912], [7.027, 5.139, 20.663], [2.431, 2.16, 15.059], [4.184, 10.374, 22.682], [2.697, 1.104, 13.464], [9.43, 10.382, 22.675], [8.28, 1.632, 22.246], [7.024, 1.632, 20.66], [4.062, 4.407, 10.372], [0.932, 3.64, 19.018], [9.752, 1.635, 20.862], [4.497, 1.625, 20.86], [5.426, 5.094, 17.083], [-0.209, 8.546, 17.364], [4.502, 5.128, 20.869], [3.033, 8.624, 22.257], [2.759, 5.739, 18.062], [4.399, 10.4, 17.264], [8.28, 5.132, 22.249], [1.546, 1.806, 18.515], [5.615, 10.378, 21.149], [3.255, 8.69, 17.745], [8.581, 2.273, 17.376], [4.654, 5.175, 13.038], [1.777, 1.637, 20.672], [4.501, 8.626, 20.866], [5.762, 10.334, 18.988], [6.99, 6.883, 22.628], [6.082, 1.014, 16.7], [0.371, 6.882, 21.157], [5.619, 6.878, 21.154], [3.036, 5.125, 22.262], [9.782, 8.705, 15.34], [0.683, 2.733, 14.127], [4.809, 9.311, 14.413], [1.15, 8.921, 14.782], [8.942, 3.862, 14.94], [5.965, 2.984, 14.98], [7.166, 6.735, 11.721], [8.592, 6.382, 11.557], [3.094, 3.324, 10.778], [9.633, 6.569, 17.672], [9.427, 0.266, 12.613], [9.723, 10.572, 16.13], [1.666, 5.177, 19.047], [0.633, 6.6, 19.053], [1.468, 8.536, 18.571], [3.362, 4.347, 13.251], [6.575, 1.698, 15.376], [9.745, 10.107, 17.719], [8.258, 5.058, 17.09], [7.862, 8.172, 16.439], [4.583, 6.775, 15.384]]}, "run_times": ["melt and quench of 2 cells with the learned potential PET-MAD, 64 runs (161 atoms): 4,097 to 6,039 s each on 4 vCPUs (AMD EPYC).", "r²SCAN relaxation, 128 runs (161 atoms): 120 to 942 s each on 16 vCPUs (AMD EPYC, Intel Xeon).", "HSE06 single point, 4 runs (161 atoms): 430 to 622 s each on 16 vCPUs (AMD EPYC)."]}